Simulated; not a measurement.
{"formula": "C10H24Ga2I6P2", "space_group": "P-1", "property": "spin–orbit splittings at the band edges", "method": {"name": "r²SCAN with spin–orbit coupling", "program": "dft", "known_error": "In our tests on 11 semiconductors with no atom heavier than tellurium, r²SCAN's split-off energies were typically 5% under the measured ones (in Carrier and Wei, arXiv:cond-mat/0403409), while its gaps are usually too narrow, and its spin splittings have had only one test against measurement (Sakano et al., arXiv:1205.3005)."}, "notes": ["The bands, and so the gap, were made self-consistent with spin–orbit coupling, with no atom moved.", "The crystal has an inversion, which with time reversal keeps every level twofold, so no band's spins are split.", "Coordinates of k are in the reciprocal axes of the conventional cell.", "The remaining notes are on the crystal's structure and ground state.", "In a crystal of molecules, the gap in r²SCAN+rVV10 was typically 35 to 45% narrower than by G₀W₀ in our tests.", "With spin–orbit coupling a gap in r²SCAN+rVV10 is usually too narrow, so it needn't be nearer the real one than the gap without."], "values": {"r²SCAN_gap_without_the_coupling_eV": 3.61, "r²SCAN_gap_with_the_coupling_eV": 3.44, "valence_top_at": "zone-boundary point k = (0.5, 0, 0)", "conduction_bottom_at": "zone-boundary point k = (0, 0, 0.5)", "valence_spin_splitting_meV": 0, "valence_spin_splitting_coefficient_α_eV_Å": 0, "conduction_spin_splitting_meV": 0, "conduction_spin_splitting_coefficient_α_eV_Å": 0}, "structure": {"cell": {"a": 7.729, "b": 7.762, "c": 10.901, "alpha": 87.05, "beta": 83, "gamma": 81.07}, "sites": [["Ga", "2i", 0.2149, 0.3312, 0.2378], ["C", "2i", 0.3002, 0.8916, 0.7087], ["C", "2i", 0.3272, 0.7764, 0.8245], ["C", "2i", 0.4145, 0.6975, 0.354], ["C", "2i", 0.4524, 0.4661, 0.6758], ["C", "2i", 0.4805, 0.4546, 0.9435], ["P", "2i", 0.5004, 0.4101, 0.1985], ["H", "2i", 0.2043, 1.007, 0.7331], ["H", "2i", 0.2058, 0.7267, 0.8626], ["H", "2i", 0.2483, 0.8248, 0.6388], ["H", "2i", 0.2835, 0.6662, 0.3872], ["H", "2i", 0.3187, 0.4352, 0.6996], ["H", "2i", 0.3652, 0.8515, 0.8965], ["H", "2i", 0.3462, 0.4224, 0.9555], ["H", "2i", 0.4227, 0.9354, 0.6673], ["H", "2i", 0.4017, 0.7871, 0.274], ["H", "2i", 0.4282, 0.6667, 0.0729], ["H", "2i", 0.4588, 0.7673, 0.4259], ["H", "2i", 0.4481, 0.5576, 0.5961], ["I", "2i", 0.0205, 0.6068, 0.1684], ["I", "2i", 0.1539, 0.2433, 0.4637], ["I", "2i", 0.207, 0.0779, 0.0994]], "relaxed_in": "r²SCAN+rVV10", "starting_structure": "a measured one from the Crystallography Open Database"}, "ground_state": {"method": "r²SCAN+rVV10", "program": "dft", "energy_above_hull_meV_per_atom": 7, "magnetic_order": "none"}, "notes_on_the_results": {"notes": ["Without the coupling, neither edge is a threefold level that lies clear of the other bands, so no split-off energy is given."]}, "run_times": {"this_property": ["r²SCAN single point, 2 runs (44 atoms): 15 s (75 k-points) and 22 s (18 k-points) on 16 vCPUs.", "r²SCAN single point with band energies, 3 runs (44 atoms, 18 k-points): from 18 s (bands at 45 k-points) to 32 s (bands at 96 k-points) on 16 vCPUs (Intel Xeon), summing to 78 s.", "r²SCAN+SOC single point with band energies (44 atoms, 18 k-points, with a search for the band edges over many further k-points): 30 s on 16 vCPUs (Intel Xeon).", "Together these used 39 vCPU-minutes."]}}